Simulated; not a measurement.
{"formula": "ThC", "space_group": "Fm-3m", "property": "band gap", "method": {"name": "HSE06, without phonons or spin–orbit coupling", "program": "dft", "known_error": "In our tests HSE06 closed several narrow gaps, of up to 0.3 eV, and an optical one of 0.75 eV. A zero can also be false where the real crystal has a lower symmetry."}, "values": {"band_gap_eV": 0.0, "band_gap_with_spin_orbit_eV": null}, "measured": ["Measured: band gap 0 eV (a metal, no gap)."], "structure": {"cell": {"a": 5.364}, "sites": [["Th", "4a", 0, 0, 0], ["C", "4b", 0.5, 0.5, 0.5]], "relaxed_in": "r²SCAN", "starting_structure": "a calculated one from the Materials Project"}, "ground_state": {"method": "r²SCAN", "program": "dft", "energy_above_hull_meV_per_atom": 0, "band_gap_eV": 0.0, "band_gap_with_spin_orbit_eV": 0.0, "magnetic_order": "none"}, "notes_on_the_results": {"notes": ["HSE06 with spin–orbit coupling wasn't run, since so plain a metal would have no gap with it either.", "The remaining notes are on the crystal's structure and ground state.", "Spin–orbit coupling takes the ground state's density of states at the Fermi level from 0.40 to 0.53 per eV per atom."]}, "run_times": {"this_property": ["HSE06 single point with band energies (2 atoms, 7×7×7 k-mesh, bands at 4 k-points): 15 s on 16 vCPUs (AMD EPYC)."]}}